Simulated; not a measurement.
{"formula": "Cs6Au2O", "space_group": "P2_1/c", "property": "relaxed structure and formation energy", "method": {"name": "r²SCAN", "program": "our DFT code", "known_error": "On alloys and other crystals with few anions or none in our tests, it missed measured formation enthalpies by 0.05 eV per atom and volumes by 1.5% on average. Its competing phases and elements may have used any of our builds. Put on one zero, their energies agreed within 0.13 meV per atom in nine of ten, but about one magnetic run in fifty ended in another state."}, "notes": ["A learned potential took the relaxation's first steps, and DFT finished it. No distortion of lower symmetry was looked for, except any that an order of spins or orbitals brings, so the crystal may be unstable against one.", "The values with spin–orbit coupling rest on a further run, with no atom moved and the spins started along c. All the others leave it out. In our tests on six compounds, our DFT code and VASP differed by 0.01 eV per atom on average in the coupling's effect on the formation energy.", "The hull is built from a list of measured and predicted phases of these elements, in the same method. Most of those were relaxed by a learned potential and then loosely by DFT, which in a few left the potential's cell as it was.", "In our tests the cohesive energies of 22 transition metals missed by 0.4 eV per atom on average, and a compound carries its elements' errors in proportion.", "The states at the Fermi level are averaged over about 0.1 eV.", "A label such as Cs1 counts that element's sites, in the structure's order.", "The formation energy is relative to bcc Cs, fcc Au and O₂ molecules.", "Our list of phases has no other structure of this formula, so none was compared."], "caution": "Some of these results are doubtful; see the notes after them.", "values": {"formation_energy_eV_per_atom": -0.536, "energy_above_hull_meV_per_atom": 29, "cohesive_energy_eV_per_atom": 2.07, "band_gap_eV": 0.0, "states_at_fermi_level_per_eV_per_atom": 0.61, "unenhanced_sommerfeld_coefficient_mJ_per_K2_per_mol_of_atoms": 1.44, "density_g_per_cm3": 4.49, "volume_Å3_per_atom": 49.6, "magnetic_order": "ferromagnetic", "kind_of_order_is_decided_in_this_method": false, "net_moment_μB_per_formula_unit": 0.72, "formation_energy_with_spin_orbit_eV_per_atom": -0.515, "band_gap_with_spin_orbit_eV": 0.0, "states_at_fermi_level_with_spin_orbit_per_eV_per_atom": 0.64, "dimensions_of_bonding": 3, "is_polar": false, "nearest_neighbours_Å": {"Cs–O": 2.83, "Cs–Au": 3.61}, "neighbours": {"Cs1": "1 O at 2.83 Å and 2 Au at 3.63 and 3.77 Å", "Cs2": "1 O at 2.96 Å, 3 Au (1 at 3.82, 1 at 3.87 and 1 at 4.05 Å) and 4 Cs at 4.03 to 4.18 Å", "Cs3": "1 O at 2.84 Å, 3 Au (1 at 3.61, 1 at 3.82 and 1 at 4.00 Å) and 3 Cs (1 at 4.01, 1 at 4.02 and 1 at 4.03 Å)", "Au": "8 Cs at 3.61 to 4.05 Å", "O": "6 Cs (2 at 2.83, 2 at 2.84 and 2 at 2.96 Å) [OCs₆ octahedron]"}, "lowest_mixture_of_other_formulas": [{"formula": "Cs11O3", "space_group": "P2_1/c", "share_of_atoms": 0.486, "formation_energy_eV_per_atom": -0.767, "structure_is_from": "the Materials Project"}, {"formula": "Cs5Au4", "space_group": "Pnma", "share_of_atoms": 0.438, "formation_energy_eV_per_atom": -0.335, "structure_is_by_analogy": true}, {"formula": "Cs6Au4O", "space_group": "P4/mnc", "share_of_atoms": 0.076, "formation_energy_eV_per_atom": -0.594, "structure_is_by_analogy": true}], "energy_above_that_mixture_meV_per_atom": 29}, "structure": {"cell": {"a": 8.317, "b": 9.371, "c": 13.923, "beta": 124.64}, "sites": [["Cs", "4e", 0.1212, 0.0359, 0.2342], ["Cs", "4e", 0.2017, 0.7212, 0.0586], ["Cs", "4e", 0.3384, 0.148, 0.0507], ["Au", "4e", 0.2882, 0.1022, 0.7495], ["O", "2a", 0, 0, 0]], "relaxed_in": "r²SCAN", "before_relaxation": {"source": "a calculated one from the Alexandria database", "space_group": "P2_1/c", "cell": {"a": 8.455, "b": 9.463, "c": 14.242, "beta": 124.58}, "sites": [["Cs", "4e", 0.1217, 0.0306, 0.2332], ["Cs", "4e", 0.2016, 0.7197, 0.0555], ["Cs", "4e", 0.3397, 0.1496, 0.0528], ["Au", "4e", 0.2918, 0.1042, 0.7527], ["O", "2a", 0, 0, 0]]}}, "notes_on_the_results": {"notes": ["The relaxed crystal is itself among the listed phases, one from Alexandria.", "The magnetic order is undecided, since a rougher run with opposed spins, which are slight within the atomic spheres, ended near or below parallel spins and wasn't followed up. DFT often gives a metal weak moments that the real one lacks, so this one's may not be real."]}, "run_times": {"relaxation_and_ground_state": ["The learned potential PET-MAD, first guess at the structure, which DFT may not use (18 atoms): 20 s on 4 vCPUs (Intel Xeon).", "Our DFT code, r²SCAN single point (18 atoms, 12 k-points, spin-polarised): 58 s on 4 vCPUs (Intel Xeon).", "Our DFT code, r²SCAN single point, 9 runs (light settings): from 11 s (18 atoms, 36 k-points) to 2.5 min (18 atoms, 36 k-points, spin-polarised) on 16 vCPUs, summing to 8.1 min.", "Our DFT code, r²SCAN relaxation, 3 runs (18 atoms): from 97 s (120 k-points, 5 steps) to 3.8 min (54 k-points, spin-polarised, 7 steps) on 16 vCPUs (Intel Xeon), summing to 7.8 min.", "Our DFT code, r²SCAN single point with band energies, 2 runs (18 atoms, 120 k-points, spin-polarised): 1.9 min (bands at 20 k-points) and 2.6 min (bands at 98 k-points) on 16 vCPUs (Intel Xeon).", "Our DFT code, r²SCAN single point with density of states (18 atoms, 30 k-points, 240-point k-mesh for the density of states, spin-polarised): 2.3 min on 16 vCPUs (Intel Xeon).", "Our DFT code, r²SCAN+SOC single point with density of states (18 atoms, 30 k-points, 240-point k-mesh for the density of states): 3.8 min on 16 vCPUs (Intel Xeon).", "Together these used 7.1 vCPU-hours."]}}